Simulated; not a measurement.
{"formula": "MnSb4Se7", "space_group": "C2/m", "property": "band gap and magnetic moments under pressure", "method": {"name": "r²SCAN+rVV10, from cells of slightly less and more volume with the shape and atoms relaxed, at 0 K", "program": "dft", "known_error": "In our tests of r²SCAN on nine mostly stiff crystals without moments, the gap's dE/d ln V was on average 1.0 eV from the measured one and its dE/dP 7 meV per GPa, though a soft crystal's error per GPa can be many times that, and those tests say nothing of a magnet's slopes."}, "notes": ["The slopes leave out spin–orbit coupling, which can change them.", "The remaining notes are on the crystal's structure and ground state.", "A non-collinear magnetic order, of which none was calculated, may be lower.", "Without a U, the gap in r²SCAN+rVV10 of a compound with moments on an open d shell can be several times too narrow.", "With spin–orbit coupling a gap in r²SCAN+rVV10 is usually too narrow, so it needn't be nearer the real one than the gap without.", "r²SCAN+rVV10 can choose the wrong magnetic order, or give one to a crystal that really has none."], "caution": "Some of these results are doubtful; see the notes after them.", "structure": {"cell": {"a": 13.26, "b": 4.017, "c": 12.392, "beta": 105.37}, "sites": [["Mn", "2a", 0, 0, 0], ["Sb", "4i", 0.1244, 0, 0.4365], ["Sb", "4i", 0.3277, 0, 0.1554], ["Se", "2d", 0, 0.5, 0.5], ["Se", "4i", 0.0261, 0, 0.8007], ["Se", "4i", 0.2599, 0, 0.6414], ["Se", "4i", 0.3504, 0, 0.9508]], "relaxed_in": "r²SCAN+rVV10", "starting_structure": "a calculated one, made by putting other elements into a structure from the Materials Project or the Crystallography Open Database and relaxing it with the learned potential PET-OMat"}, "values": {"gap_slope_with_pressure_meV_per_GPa": null, "gap_slope_with_log_volume_eV": null, "least_direct_gap_slope_with_log_volume_eV": 1.04, "log_moment_slope_with_log_volume": 0.05, "hydrostatic_bulk_modulus_GPa": 30.6}, "ground_state": {"method": "r²SCAN+rVV10", "program": "dft", "energy_above_hull_meV_per_atom": 14, "band_gap_eV": 0.55, "band_gap_with_spin_orbit_eV": 0.42, "magnetic_order": "antiferromagnetic"}, "notes_on_the_results": {"notes": ["With 2% less and more volume (steps of 0.02 in ln V), and the shape and atoms relaxed, in the same magnetic order, the pressure changes by +0.67 and −0.55 GPa, which is a bulk modulus of 30.6 GPa. Each 1% of volume changes a by 0.27%, b by 0.16% and c by 0.57%, and the angles too.", "The r²SCAN+rVV10 gap changes by −22 meV when squeezed and by +10 meV when stretched. Those make no single slope, as the top of the valence bands moves to another k-point when stretched. The squeezed side alone gives a dE/d ln V of 1.12 eV and the stretched side 0.49, and neither counts as a result.", "The least direct gap changes by −23 meV when squeezed and by +18 meV when stretched, so its dE/d ln V is 1.04 eV and its dE/dP is −34.1 meV per GPa.", "The integral of the spin density's size, which is 0.41 μB per atom, changes by −0.10% when squeezed and by +0.09% when stretched, so d ln m/d ln V is 0.05.", "The remaining notes are on the crystal's structure and ground state.", "The ground state's band edges weren't searched for again with spin–orbit coupling, so its gap with that may be too wide."]}, "run_times": {"this_property": ["r²SCAN+rVV10 relaxation in a fixed cell, 9 runs (24 atoms, 60 k-points, spin-polarised): from 28 s (1 step) to 1.7 min (7 steps) on 16 vCPUs (AMD EPYC), summing to 8.6 min.", "r²SCAN+rVV10 single point with band energies, 3 runs (24 atoms, 60 k-points, bands at 28 k-points, spin-polarised): 30 to 46 s each on 16 vCPUs (AMD EPYC), summing to 1.8 min.", "Together these used 2.8 vCPU-hours."]}}